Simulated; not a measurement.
{"formula": "HgGa2Se4", "space_group": "I-4", "property": "relaxed structure and ground state", "method": {"name": "PBE", "program": "dft", "in_general": "The crystal is relaxed with density functional theory in a plane-wave PAW code, using PBE, a GGA functional, with spin. DFT starts from a learned potential's guess (PET-MAD or PET-OMat) where that lies near the starting structure, and from the starting structure too where the guess goes far. A few collinear magnetic orders are tried wherever a moment survives, and the relaxation keeps the starting symmetry unless such an order lowers it. All this is at 0 K, for perfectly ordered crystals, without zero-point energy, spin–orbit coupling, a Hubbard U or long-range dispersion forces."}, "values": {"volume_Å3_per_atom": 27.09, "density_g_per_cm3": 5.74, "formation_energy_eV_per_atom": -0.508, "band_gap_eV": 0.91, "least_direct_gap_eV": 0.91, "magnetic_order": "none"}, "structure": {"cell": {"a": 5.867, "c": 11.018}, "sites": [["Hg", "2a", 0, 0, 0], ["Ga", "2b", 0, 0, 0.5], ["Ga", "2c", 0, 0.5, 0.25], ["Se", "8g", 0.2252, 0.2379, 0.6389]], "relaxed_in": "PBE", "starting_structure": "a calculated one from the Materials Project", "before_relaxation": {"space_group": "I-4", "cell": {"a": 5.803, "c": 10.873}, "sites": [["Hg", "2a", 0, 0, 0], ["Ga", "2b", 0, 0, 0.5], ["Ga", "2c", 0, 0.5, 0.25], ["Se", "8g", 0.225, 0.237, 0.6388]]}}, "notes_on_the_results": {"notes": ["Relaxed HgGa₂Se₄: space group I-4, 7 atoms in the primitive cell, 27.09 Å³ per atom, 5.74 g/cm³", "Neighbours: Hg has 4 Se at 2.70 Å [HgSe₄ tetrahedron]. Ga1 has 4 Se at 2.46 Å [GaSe₄ tetrahedron, angles 103 to 113°]. Ga2 has 4 Se at 2.46 Å [GaSe₄ tetrahedron, angles 104 to 120°]. Se has 2 Ga at 2.46 Å and 1 Hg at 2.70 Å.", "Formation energy: −0.508 eV per atom, from bcc Hg (space group Im-3m; PBE puts this form 12 meV per atom lower than α-Hg), α-Ga (space group Cmce) and trigonal Se (space group P3_121).", "Magnetism: no moments survive from a start with parallel spins.", "Band gap (PBE): 0.91 eV, direct, at Γ."]}, "run_times": {"this_calculation": ["PBE single point, 3 runs (7 atoms): from 10 s (200 k-points) to 13 s (256 k-points) on 4 vCPUs (Intel Xeon), summing to 34 s.", "PBE relaxation, 2 runs (7 atoms): 9 s (5×5×5 k-mesh, 2 steps) and 11 s (4×4×4 k-mesh, 5 steps) on 4 vCPUs (Intel Xeon).", "PBE single point with band energies, 2 runs (7 atoms, 128 k-points): 7 s (bands at 3 k-points) and 17 s (bands at 97 k-points) on 4 vCPUs (Intel Xeon).", "Together these used 5.2 vCPU-minutes."]}}